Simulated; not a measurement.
{"formula": "Ca2SiO4", "space_group": "Pnma", "property": "core-level shift in X-ray photoemission", "of": {"line": "Si 2p", "reference": "silicon, in space group 227"}, "method": {"name": "r²SCAN without spin–orbit coupling, with a core electron taken out of one atom in a supercell of 56 atoms, and the valence electrons relaxed (ΔSCF). Our own script subtracts the reference crystal's result", "program": "VASP 6.6.1, with our DFT code and pydefect 0.10.1 for a charged supercell's images", "known_error": "In our tests on 16 lines of oxides with a gap, 11 shifts were 0.4 to 1.5 eV above the measured ones, by 1.1 on average, and the others, which were Ti's and those of the narrow-gap Bi₂O₂Se, were up to 0.8 below them."}, "notes": ["The hole leaves the supercell charged. The screening part includes a correction of +0.77 eV for its periodic images, with the electrons' permittivity of 2.8 that our DFT code gives in r²SCAN.", "Where Si is bonded to oxygen or fluorine, as here, its line is less sure than usual. In our tests on oxides, a second code's shifts differed from VASP's by 0.3 to 0.5 eV.", "Counted from the valence band's top, as the known error's measurements of such crystals are too, a shift tells as much of that top as of the atom's charge. Counted from the Fermi level, as most spectra are, the line would lie higher by up to that top's real distance from the conduction band. The top is r²SCAN's, whose error differs between kinds of state, so a small shift between two crystals with unlike tops may be the functional's.", "The reference is counted from its valence band's top, so the shift is higher than it would be from its Fermi level, by up to its gap. The reference's hole is corrected for its periodic images, and that is subtracted with it.", "A positive shift is a higher binding energy than the reference's. The initial-state part is from the level's depth in the ground state, and the screening part is positive where the hole is screened less well than in the reference. Satellites, vibrations and surfaces are left out.", "The level's depth is from the crystal's own cell, and the screening part from two runs of the supercell with the same settings, with the hole and without. There the hole's atom is a species of its own, and the others may have softer PAW files.", "The reference was calculated at its measured structure.", "The remaining notes are on the crystal's structure and ground state.", "The gap in r²SCAN is typically 20 to 30% too narrow, by our tests."], "values": {"binding_energy_from_the_valence_band_top_eV": 98.91, "binding_energy_shift_eV": 0.12, "initial_state_part_eV": -2.13, "screening_part_eV": 2.26, "counted_from": "the valence band's top", "reference_counted_from": "the valence band's top"}, "structure": {"cell": {"a": 11.206, "b": 6.748, "c": 5.075}, "sites": [["Ca", "4a", 0, 0, 0], ["Ca", "4c", 0.2193, 0.25, 0.4903], ["Si", "4c", 0.4036, 0.25, 0.9272], ["O", "4c", 0.0391, 0.25, 0.7028], ["O", "4c", 0.4073, 0.25, 0.2475], ["O", "8d", 0.1623, 0.5555, 0.297]], "relaxed_in": "r²SCAN", "starting_structure": "a measured one from the Crystallography Open Database"}, "ground_state": {"method": "r²SCAN", "program": "our DFT code", "energy_above_hull_meV_per_atom": 0, "magnetic_order": "none"}, "run_times": {"this_property": ["Our DFT code, r²SCAN DFPT permittivity and Born charges with their ground state (28 atoms, 24 k-points, further k-points of its own for the field's response): 17 s on 16 vCPUs (AMD EPYC).", "Our DFT code, r²SCAN DFPT permittivity and Born charges with their ground state (2 atoms, 9×9×9 k-mesh, 9×9×9 k-mesh for the density and further k-points of its own for the field's response): 3 s on 4 vCPUs (AMD EPYC).", "pydefect, image-charge correction, 2 runs: 2 to 3 s each on 4 vCPUs.", "Its runs, timed or not, include those on its reference."]}}